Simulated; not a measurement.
{"formula": "Sr6Zn5", "space_group": "Immm", "property": "magnetic ground state among collinear orders", "method": {"name": "r²SCAN", "program": "dft", "known_error": "On metals with no moment on V to Ni or in an f shell in our tests, it told rightly whether a magnet has a net moment or is an antiferromagnet in 4 of 7, gave moments to 7 of 18 that have no magnetic order, and made weak magnets' moments several times too large. Its competing phases and elements may have used any of our builds. Put on one zero, their energies agreed within 0.13 meV per atom in nine of ten, but about one magnetic run in fifty ended in another state."}, "notes": ["The moments are spins alone, and a site's is that within a sphere whose radius is about 0.4 of its atom's shortest bond.", "A label such as Sr1 counts that element's sites, in the structure's order."], "caution": "Some of these results are doubtful; see the notes after them.", "values": {"magnetic_order": "antiferromagnetic", "kind_of_order_is_decided_in_this_method": true, "net_moment_μB_per_formula_unit": 0.0, "site_moments_μB": {"Sr1": [0.04, -0.04], "Zn1": [0.18, -0.18], "Zn3": [0.05, -0.05]}, "list_of_orders": [{"order": "the ground state's order (spins opposed in all of the Zn1–Zn1 pairs at 9.52 Å)", "energy_meV_per_magnetic_atom": -0.7}, {"order": "parallel spins (0.1 μB on Zn)", "energy_meV_per_magnetic_atom": 0}, {"order": "no moments", "energy_meV_per_magnetic_atom": 8.6}]}, "structure": {"cell": {"a": 5.511, "b": 7.752, "c": 16.498}, "sites": [["Sr", "4g", 0, 0.2461, 0], ["Sr", "8l", 0, 0.2516, 0.3326], ["Zn", "2b", 0, 0.5, 0.5], ["Zn", "4i", 0, 0, 0.1675], ["Zn", "4j", 0.5, 0, 0.3296]], "relaxed_in": "r²SCAN", "starting_structure": "a calculated one from the Alexandria database"}, "ground_state": {"method": "r²SCAN", "program": "dft", "energy_above_hull_meV_per_atom": 52}, "notes_on_the_results": {"notes": ["By their coarse meshes of k-points, the list's energies can be several meV off.", "Spins are parallel out to 7.75 Å, and opposed in 2/3 of the Zn1–Zn1 pairs at 9.52 Å and in none at 11.02 Å. The spins form alternating (001) layers, 8.2 Å apart. Only some starts reach its moments, and DFT often gives such a metal moments that the real one lacks, so this one's may not be real.", "This is the lowest state found from nine collinear starts. The list's distances and energies, per magnetic atom, are from rougher runs with fewer k-points, on the structure relaxed from parallel spins. With the full k-points, and relaxed only where that promised a gain, this state lies 8.7 meV per magnetic atom below parallel spins. Relaxing this order promised next to no gain, so its structure is the one to which the parallel start relaxed. The atoms that count as magnetic here are 1/5 of the Zn."]}}